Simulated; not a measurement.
{"formula": "Pd2Zn3", "space_group": "R-3m", "property": "optical response and colour of a metal", "method": {"name": "r²SCAN", "program": "dft", "known_error": "In our tests on 21 metals, its reflectance near 633 nm missed the measured one by 4 percentage points in the median, but by 19 to 28 in copper, TiN and AuAl₂, and in an earlier test by 38 in VN."}, "notes": ["The spectrum is that of independent particles, without local fields or spin–orbit coupling. The free electrons' damping isn't calculated, but taken as 0.1 eV. The transitions between bands are smeared by 0.1 eV, and their lifetimes, which would smooth peaks and dips, are left out.", "A reflectance is a flat surface's at normal incidence, and the colour is that of its mirror reflection in daylight. They and ε are means over polarisations. The film is free-standing and has that mean ε, and the sunlight is AM1.5G. The sphere is far smaller than the wavelength, and a value for a range is a mean over photon energy.", "The lowest plasmon is taken as the first energy at which ε₁ rises through zero with an ε₂ under 2, or under 5 if that zero is sharp. The strongest peak of energy loss can lie far higher. Over 8 eV ε₁ often grazes zero, so the plasmon can be many eV wide, and another zero could have counted. Its energy hasn't been tested against measurement."], "structure": {"cell": {"a": 4.199, "c": 13.798}, "sites": [["Pd", "6c", 0, 0, 0.3977], ["Zn", "3a", 0, 0, 0], ["Zn", "6c", 0, 0, 0.2012]], "relaxed_in": "r²SCAN", "starting_structure": "a calculated one from the Alexandria database"}, "values": {"unscreened_plasma_energy_of_free_electrons_eV": 6.58, "least_unscreened_plasma_energy_over_polarisations_eV": 4.91, "polarisation_of_plasmon_and_onset": "across c", "lowest_plasmon_eV": 12.91, "interband_onset_eV": null, "reflectance_percent": {"450 nm": 50, "550 nm": 66, "633 nm": 70, "650 nm": 70}, "permittivity_at_633_nm": {"ε1": -11, "ε2": 14}, "interband_ε2": {"0.5 eV": 31, "0.75 eV": 42, "1 eV": 32, "1.25 eV": 25, "1.5 eV": 19, "2 eV": 13, "3 eV": 7.0, "5 eV": 7.3}, "plasmonic_quality_−ε1/ε2_at_633_nm": 0.77, "colour_CIELAB": {"L*": 85, "a*": -1, "b*": 14, "C*": 14}, "sunlight_absorbed_by_an_opaque_piece_percent": 32, "daylight_through_a_10_nm_film_percent": 34, "width_of_hyperbolic_range_eV": 0.0, "absorption_of_a_small_sphere_in_water_um2_per_um3": {"400 to 700 nm": 26, "700 to 1350 nm": 3.8}, "mean_interband_ε2_from_800_to_2500_nm": 31}, "ground_state": {"method": "r²SCAN", "program": "dft", "energy_above_hull_meV_per_atom": 41, "magnetic_order": "none"}, "notes_on_the_results": {"notes": ["The free electrons' plasma energy is 6.58 eV (7.3 across c and 4.9 along c). The plasmon is given for light polarised across c, where the crystal conducts best. That polarisation's ε₁ first rises through zero at 3.82 eV, but with an ε₂ of 7.1 that is too damped to count as a plasmon. The lowest zero that is sharp, or has little loss, is the plasmon at 12.91 eV.", "Up to 8 eV, the mean ε₂ of the transitions between bands has local peaks of 43 at 0.7 eV and 8.6 at 4.2 eV. For light polarised across c, the ε₂ of the transitions between bands is already over 1 at 0.3 eV, the lowest energy that is looked at, so no onset is given. A clear window, in which it stays under 1 just above the plasmon, is looked for only where the plasmon lies under 5 eV.", "At 633 nm, by axis, ε is −15 + 10i across c and −1.9 + 21i along c. Depending on the polarisation, it reflects 77% across c and 56% along c, a contrast of 21 points.", "The absorption of a small sphere of it in water has no strong, clear peak between 0.5 and 5 eV, but rises to 70 μm² per μm³ by 5 eV. The sphere's plasmon needs ε₁ near −3.5 and a small ε₂.", "From 3.04 eV to 3.81 eV, ε₁ is negative for one polarisation and positive for another, and that is the widest of several such stretches. But to count as hyperbolic it has to be larger in size than ε₂ in both, and no such range is 0.05 eV wide. Within that stretch it comes nearest at 3.30 eV, where ε is −1.6 + 6.8i across c and 1.9 + 7.5i along c.", "The remaining notes are on the crystal's structure and ground state.", "The crystal's relaxation began in space group C2/m with 5 atoms in the primitive cell, and ended within 0.03 Å of the higher symmetry of space group R-3m."]}, "run_times": {"this_property": ["r²SCAN single point with independent-particle optics (5 atoms, 840 k-points, 420-point k-mesh for the optics, 70 bands, k·p interpolation between the k-points): 1.8 min on 4 vCPUs (Intel Xeon)."]}}